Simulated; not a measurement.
{"formula": "BaSrPd4Ge2", "space_group": "P-6m2", "property": "relaxed structure and formation energy", "method": {"name": "r²SCAN", "program": "dft", "known_error": "On alloys and other crystals with few anions or none in our tests, it missed measured formation enthalpies by 0.05 eV per atom and volumes by 1.5% on average. Its competing phases and elements may have used any of our builds. Put on one zero, their energies agreed within 0.13 meV per atom in nine of ten, but about one magnetic run in fifty ended in another state."}, "notes": ["A learned potential took the relaxation's first steps, and DFT finished it. No distortion of lower symmetry was looked for, except any that an order of spins or orbitals brings, so the crystal may be unstable against one.", "The hull is built from a list of measured and predicted phases of these elements, in the same method. Most of those were relaxed by a learned potential and then loosely by DFT, which in a few left the potential's cell as it was.", "In our tests the cohesive energies of 22 transition metals missed by 0.4 eV per atom on average, and a compound carries its elements' errors in proportion.", "The states at the Fermi level are averaged over about 0.1 eV.", "A label such as Pd1 counts that element's sites, in the structure's order.", "Our list of phases has no other structure of this formula, so none was compared."], "structure": {"cell": {"a": 4.391, "c": 10.84}, "sites": [["Ba", "1a", 0, 0, 0], ["Sr", "1d", "1/3", "2/3", 0.5], ["Pd", "2g", 0, 0, 0.3043], ["Pd", "2h", "1/3", "2/3", 0.2121], ["Ge", "2i", "2/3", "1/3", 0.2583]], "relaxed_in": "r²SCAN", "before_relaxation": {"source": "a calculated one from the Open Quantum Materials Database", "space_group": "P-6m2", "cell": {"a": 4.432, "c": 10.911}, "sites": [["Ba", "1a", 0, 0, 0], ["Sr", "1d", "1/3", "2/3", 0.5], ["Pd", "2g", 0, 0, 0.3071], ["Pd", "2h", "1/3", "2/3", 0.2116], ["Ge", "2i", "2/3", "1/3", 0.2588]]}}, "values": {"formation_energy_eV_per_atom": -0.683, "energy_above_hull_meV_per_atom": 60, "cohesive_energy_eV_per_atom": 4.18, "band_gap_eV": 0.0, "states_at_fermi_level_per_eV_per_atom": 0.51, "unenhanced_sommerfeld_coefficient_mJ_per_K2_per_mol_of_atoms": 1.19, "density_g_per_cm3": 7.3, "volume_Å3_per_atom": 22.63, "magnetic_order": "none", "dimensions_of_bonding": 3, "is_polar": false, "nearest_neighbours_Å": {"Pd–Ge": 2.58, "Sr–Pd": 3.12, "Ba–Pd": 3.3}, "neighbours": {"Ba": "8 Pd (2 at 3.30 and 6 at 3.42 Å) and 6 Ge at 3.78 Å", "Sr": "8 Pd (2 at 3.12 and 6 at 3.31 Å) and 6 Ge at 3.65 Å", "Pd1": "3 Ge at 2.58 Å, 3 Pd at 2.72 Å, 1 Ba at 3.30 Å and 3 Sr at 3.31 Å", "Pd2": "3 Ge at 2.58 Å, 3 Pd at 2.72 Å, 1 Sr at 3.12 Å and 3 Ba at 3.42 Å", "Ge": "6 Pd at 2.58 Å, 3 Sr at 3.65 Å and 3 Ba at 3.78 Å [distorted icosahedron]"}, "lowest_mixture_of_other_formulas": [{"formula": "SrPd3Ge", "space_group": "I4_1md", "share_of_atoms": 0.625, "formation_energy_eV_per_atom": -0.696, "structure_is_by_analogy": true}, {"formula": "BaPdGe", "space_group": "P2_13", "share_of_atoms": 0.375, "formation_energy_eV_per_atom": -0.822, "structure_is_by_analogy": true}], "energy_above_that_mixture_meV_per_atom": 60}, "notes_on_the_results": {"notes": ["The formation energy is relative to bcc Ba, fcc Sr (ferromagnetic in r²SCAN, unlike the real metal; the moments lower that metal by about 8 meV per Sr atom), fcc Pd (ferromagnetic in r²SCAN, unlike the real metal; the moments lower that metal by about 10 meV per Pd atom) and diamond Ge.", "No lower state came from starting with parallel or opposed spins."]}, "run_times": {"relaxation_and_ground_state": ["The learned potential PET-MAD, first guess at the structure, which DFT may not use (8 atoms): 13 s on 4 vCPUs (AMD EPYC).", "r²SCAN single point, 10 runs: from 10 s (8 atoms, 54 k-points, spin-polarised) to 28 s (16 atoms, 128 k-points, spin-polarised, light settings) on 4 vCPUs (AMD EPYC), summing to 3.2 min.", "r²SCAN single point (16 atoms, 128 k-points, spin-polarised, light settings): 19 s on 16 vCPUs (AMD EPYC).", "r²SCAN relaxation (8 atoms, 324 k-points, 5 steps): 22 s on 4 vCPUs (AMD EPYC).", "r²SCAN relaxation (8 atoms, 605 k-points, 4 steps): 11 s on 16 vCPUs (AMD EPYC).", "r²SCAN single point with band energies (8 atoms, 324 k-points, bands at 120 k-points): 35 s on 4 vCPUs (AMD EPYC).", "Together these used 25 vCPU-minutes."]}}